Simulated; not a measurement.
{"material": "amorphous Ge₃₄Te₄₅Se₂₁", "nominal_atomic_percent": {"Ge": 34.0, "Se": 21.0, "Te": 45.0}, "how_its_cells_were_made": "A learned potential (a NEP) cooled 6 melts of about 100 atoms (starting temperature 1200 K) at 0.7 K/ps, under 0.3 GPa, and another, PET-MAD, annealed them. VASP, in r²SCAN+rVV10 without spin, then relaxed each glass's atoms and volume at 0 K. The melts were cooled under a load, which was chosen to bring six trial glasses near their measured densities. So fast a quench leaves more disorder than a real glass has, and the composition may really crystallise or unmix.", "cell": "Number 4 of 6. One cell's values scatter about the glass's.", "atoms_in_the_cell": {"Ge": 34, "Se": 21, "Te": 45}, "structure": {"method": "A learned potential's quench, last relaxed in r²SCAN+rVV10 by our DFT code.", "cubic_cell_side_angstrom": 14.593, "positions_angstrom": {"Ge": [[10.27, 9.15, 6.75], [11.65, 5.33, 6.88], [10.86, 3.82, 3.95], [9.67, 4.73, 0.14], [1.76, 2.98, 11.3], [7.48, 13.84, 11.26], [13.18, 12.86, 6.57], [1.93, 10.04, 0.21], [13.83, 10.75, 13.09], [4.37, 11.09, 4.98], [11.92, 1.77, 1.07], [7.5, 3.02, 11.47], [11.98, 1.8, 6.72], [11.12, 7.86, 13.64], [6.11, 8.51, 8.89], [4.14, 7.47, 13.52], [10.52, 11.86, 12.54], [10.53, 9.99, 10.91], [6.79, 5.9, 6.09], [4.51, 1.62, 8.04], [14.08, 8.33, 8.15], [5.4, 12.73, 8.45], [4.73, 2.77, 4.13], [3.41, 5.8, 2.44], [8.67, 6.47, 3.32], [9.28, 5.81, 11.11], [4.38, 4.8, 10.92], [2.02, 11.33, 8.63], [0.14, 0.22, 8.78], [14.2, 4.7, 6.95], [10.69, 12.95, 1.47], [11.25, 1.27, 12.11], [2.68, 8.11, 6.43], [0.63, 5.47, 14.37]], "Se": [[11.3, 6.55, 8.96], [4.63, 9.68, 14.03], [11.2, 5.55, 12.76], [1.43, 11.4, 12.69], [1.87, 0.69, 10.42], [10.02, 1.64, 14.21], [3.79, 13.87, 7.14], [6.23, 3.96, 9.65], [11.17, 1.01, 3.22], [12.62, 12.79, 13.08], [13.8, 9.81, 0.73], [6.93, 7.64, 4.29], [0.32, 14.53, 6.35], [5.16, 6.99, 11.4], [4.31, 5.1, 4.52], [7.65, 4.87, 13.01], [2.37, 4.6, 9.61], [4.91, 6.79, 7.54], [9.91, 13.8, 11.21], [3.61, 3.46, 12.76], [7.19, 14.24, 8.91]], "Te": [[1.9, 12.11, 2.18], [9.07, 11.3, 14.59], [12.28, 4.31, 1.61], [0.11, 7.05, 5.71], [8.93, 7.37, 0.88], [6.31, 2.07, 6.04], [4.18, 11.9, 10.58], [13.04, 2.18, 9.11], [4.62, 9.84, 2.61], [8.43, 7.44, 7.84], [13.88, 12.19, 9.1], [6.22, 10.65, 7.0], [13.32, 7.14, 0.81], [8.71, 8.42, 11.94], [6.59, 11.54, 12.09], [13.78, 6.07, 9.63], [8.8, 14.36, 2.73], [10.95, 10.71, 3.25], [5.18, 13.55, 4.59], [9.78, 2.67, 10.3], [14.31, 0.82, 0.58], [1.87, 10.93, 5.9], [9.85, 3.38, 6.67], [1.53, 4.05, 1.92], [9.98, 11.07, 8.66], [2.37, 8.16, 2.89], [8.26, 3.94, 2.94], [10.87, 14.05, 6.46], [13.27, 10.83, 4.88], [12.95, 9.0, 11.35], [11.12, 6.61, 4.56], [3.41, 0.81, 1.02], [14.11, 13.46, 2.62], [5.16, 5.7, 0.52], [6.45, 12.51, 2.2], [2.04, 8.68, 9.11], [4.91, 13.29, 14.56], [5.64, 2.33, 1.73], [2.35, 1.71, 4.24], [13.41, 3.05, 4.8], [14.21, 3.54, 12.7], [1.62, 7.34, 12.86], [6.43, 1.06, 12.8], [8.89, 10.92, 5.12], [2.33, 2.82, 6.84]]}}, "density": {"method": "The volume that VASP's r²SCAN+rVV10 gave after the learned potential's quench.", "known_error": "It was about 4% under the measured density in 32 chalcogenide glasses and films.", "g_per_cm3": 5.27}, "thermal_conductivity": {"method": "Calculated by the harmonic theory of Allen and Feldman, in r²SCAN+rVV10 without spin, by our plane-wave PAW DFT code. That relaxed the cell's atoms again at its volume, to 0.003 eV/Å, and found its force constants by perturbation theory, at 300 eV and Γ. They were interpolated to 4×4×4 wavevectors. The long-ranged forces of the Born charges are left out in this cell, where the filled and empty levels at that k-point, which may be a defect's, lie within 0.5 eV, and the levels there are smeared by 0.05 eV. A mode's diffusivity sums its couplings to the others by the heat flux, and we gave that sum's delta function a Gaussian's standard deviation of 0.33 meV, which is four spacings of the lower half of the modes. The modes have Bose–Einstein statistics, and the structure is frozen at every temperature. Anharmonicity, the long free paths of sound waves, any electrons' heat and a film's interfaces are left out.", "known_error": "It usually reads low, and it failed its check on changes. For about 35 chalcogenide glasses and films at room temperature, it gave a median of about 0.75 of the measured value, and 0.6 to 1.15 for eight in ten. Most bulk selenides read about 0.7, as did Ge₂Sb₂Te₅, the best-measured film, while one laboratory's films and two Te-rich glasses mostly read high. It followed the changes among bulk Ge–Ga–Se glasses, but among like tellurides it did worse than assuming none. Other temperatures are unchecked, and many such glasses soften or crystallise below 600 K.", "at_300_k_w_per_m_k": 0.151, "along_x_y_and_z_at_300_k_w_per_m_k": [0.146, 0.163, 0.146], "by_temperature_w_per_m_k": {"100 K": 0.141, "150 K": 0.147, "200 K": 0.15, "250 K": 0.151, "300 K": 0.151, "400 K": 0.152, "500 K": 0.152, "600 K": 0.153}}, "run_times": ["r²SCAN+rVV10 relaxation, perturbation theory and Allen–Feldman sums in our DFT code (100 atoms): 906 s on 16 vCPUs (AMD EPYC)."]}